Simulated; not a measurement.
{"property": "formation energy and charge levels of a defect in a 2D semiconductor or insulator", "host": "monolayer h-BN (honeycomb)", "formula": "BN", "defect": "Pt on a site of N", "symbol": "Pt_N", "series": ["Atoms on a site of N, in monolayer h-BN, with what is put in changing", "Monolayers with Pt on the site of an anion, with the host changing"], "method": "Plane-wave PAW DFT in our DFT code, on a free-standing monolayer that repeats only in its plane, with no symmetry and no vibrations. r²SCAN+rVV10 made 51 rough relaxations in a cell of 50 sites at one k-point, from different sites, remade bonds, random moves and net spins, and from the lowest neutral shapes among 120 relaxations in the learned potential PET-MAD and in another. r²SCAN+rVV10 relaxed the lowest few at each charge in the main cell of 162 sites at Γ, and HSE06, which has no dispersion here, relaxed the lowest few of those, and each charge's shape at the next. r²SCAN+rVV10 also tried HSE06's lowest. rev-vdW-DF2 relaxed only r²SCAN+rVV10's lowest, or failing that HSE06's. Each of these three functionals has its own lattice, which is held. Forces were brought under 0.025 eV/Å. The charges from −2 to +2 were tried. The screened hybrid is a single point on HSE06's structure. It is r²SCAN with a share of exact exchange that follows the sheet's calculated screening, from 18% at short range to 100% at long range. Spin–orbit coupling is only in the values that name it, which are single points with any moment along the normal. Each listed charge's lowest state in the main cell was tested by our DFT code's search for lower electronic states. A charged cell is corrected to a lone defect by our own form of the dielectric-slab correction (after Komsa and others, Phys. Rev. X 4, 031044), with r²SCAN+rVV10's static polarisabilities and the far atoms' potentials.", "lab_check_and_known_error": "This kind missed its lab check for levels, sites and ionisation energies, and passed it for the type of doping. The levels were measured by tunnelling in Mo and W dichalcogenides on substrates, while these sheets are free, and are themselves uncertain by 0.1 to 0.35 eV. With spin–orbit shifts added, HSE06's one-electron levels missed 21 measured depths by 0.30 eV on average (14% of the gap, against a mark of 10%), mostly by being shallower, and ordered 87% of clearly different pairs rightly. Its charge transition levels missed 12 by 0.29 eV (15%), the screened hybrid's by 0.27 (14%), and both ordered only 55% rightly. HSE06 had the measured type of doping in 24 of 26 cases, and the site, shape or spin in 10 of 14, some of them measured on thicker crystals, and two hosts' ionisation energies missed by 3% on average. Before doubtful measurements were set aside those were 25 of 29, 10 of 15 and, for three hosts, 6%. No formation energy was checked against a measurement. In r²SCAN+rVV10, and mostly in Mo and W dichalcogenides, a cell about twice as large moved formation energies and levels by 0.02 eV on average (under 1% of the mean energy or gap), though a shallow carrier's can move by 0.2. In that functional VASP repeated 49 formation energies to 0.02 eV on average (0.7% of their mean size), and 99 levels to under 0.01 eV (0.3% of the gap). In 59 cases from across this kind, a search with three times the starts found an HSE06 state that was over 0.1 eV lower (4% of a typical gap) at 10 of 195 charges, by up to 0.85 eV, though at none in a Mo or W dichalcogenide.", "definitions": "A defect counts as named while its guests stay near their sites and no other atom leaves its own by most of a bond. Other defects of the same atoms, such as swaps, weren't searched in full. Charge transition levels are thermodynamic, between the lowest shapes and spins found at each charge, and include the weakly screened energy of charging a sheet in vacuum. Of the band gaps, only the screened hybrid's and G₀W₀'s have that energy too, so a level just beyond another method's edge (a negative depth) can be inside a free sheet's gap. The screened hybrid's depths can be a few tenths of an eV too large, as its gap is mostly wider than G₀W₀'s and lacks spin–orbit coupling. A substrate or a dielectric would narrow the gap, and make donors and acceptors shallower. A carrier spreads over the cell if its mean weight on the outer half of the atoms is over 60% of that on all. A charge that is only such a carrier isn't counted, and a method that doesn't hold a charge has no value for its levels. A defect that is positive at mid-gap acts as a donor, and one that is negative as an acceptor, while a neutral one may still be a deep trap. There two charges are given where a level lies within 0.1 eV, and a neutral defect's spread carrier counts as given up. The screening length is 2π times the in-plane polarisability. One-electron levels are Kohn–Sham eigenvalues above that method's valence band, aligned by the far atoms with no charge correction. They're among the ten bands on either side of the last filled one, less those that spread over the cell. Without spin or spin–orbit coupling each holds two electrons. HSE06's solid reservoirs have r²SCAN+rVV10's cells, which are scaled to its own minimum unless they hold layers, chains or molecules. In a limit that is rich in one of the host's elements, the monolayer sets the other's, and no further compound is considered. A method in which the monolayer is unstable against its elements has no such limits. Heights count from the bent sheet, and nearest atoms are in Å from the defect's middle, with z along the normal. Moments are Hirshfeld's. A small v is a vacancy.", "notes": ["The bottom of this sheet's conduction band is a weakly bound state near the vacuum level, so depths from it are less sure.", "HSE06 suits metals poorly, so its formation energies that rest on metallic Pt are less sure, though the levels don't rest on that. In HSE06, r²SCAN+rVV10 and rev-vdW-DF2 that metal has a cohesion of about 4.9, 6.1 and 5.9 eV an atom.", "Pt_N(+1) bends or strains the whole cell, so its energy depends on the cell's size.", "At the charge +2, r²SCAN+rVV10 didn't hold a further hole at the defect.", "At the charge -2, r²SCAN+rVV10 didn't hold a further electron at the defect."], "host_values": {"lattice_constants_Å": {"HSE06": [2.495], "r²SCAN+rVV10": [2.499], "rev-vdW-DF2": [2.509]}, "bonds_in_HSE06_Å": {"B–N": [1.44]}, "band_gap_eV": {"HSE06": 5.67, "screened hybrid": 7.72, "r²SCAN+rVV10": 5.21, "rev-vdW-DF2": 4.36, "r²SCAN+rVV10 with spin–orbit coupling": 5.21, "G₀W₀ from r²SCAN, on HSE06's structure": 7.34}, "valence_band_from_the_vacuum_eV": {"HSE06": -6.57, "screened hybrid": -7.85, "r²SCAN+rVV10": -6.04, "rev-vdW-DF2": -5.97, "r²SCAN+rVV10 with spin–orbit coupling": -6.04}, "static_screening_length_in_r²SCAN+rVV10_Å": 8.6, "formation_energy_eV_per_formula_unit": {"HSE06": -2.67, "r²SCAN+rVV10": -2.69, "rev-vdW-DF2": -2.55}}, "formation_energy_when_neutral_eV": {"caution": "Some of these results are doubtful; see the notes after them.", "from fcc Pt and N₂ gas": {"HSE06": 6.23, "r²SCAN+rVV10": 6.63, "rev-vdW-DF2": 6.35}, "on the two limits": "They are lower bounds, since a guest's own compounds with the host's elements may form first, which can raise them by several eV.", "B-rich, with Pt from fcc Pt": {"HSE06": 3.56, "r²SCAN+rVV10": 3.94, "rev-vdW-DF2": 3.8}, "N-rich, with Pt from fcc Pt": {"HSE06": 6.23, "r²SCAN+rVV10": 6.63, "rev-vdW-DF2": 6.35}, "notes_on_the_results": {"caution": ["The defect bends or strains the whole cell, so its energies depend on the cell's size, and a substrate would change them."]}}, "charge_with_the_Fermi_level_at_mid_gap": {"HSE06": "0", "screened hybrid": "0", "r²SCAN+rVV10": "0", "rev-vdW-DF2": "0"}, "charges_stable_within_the_gap": {"HSE06": [1, 0, -1], "screened hybrid": [1, 0, -1]}, "charge_transition_levels": [{"transition": "(+1/0)", "from_the_vacuum_eV": {"HSE06": -4.5, "screened hybrid": -4.63, "r²SCAN+rVV10": -4.55, "rev-vdW-DF2": -4.65, "r²SCAN+rVV10 with spin–orbit coupling": -4.65}, "above_the_valence_band_eV": {"HSE06": 2.07, "screened hybrid": 3.22, "r²SCAN+rVV10": 1.49, "rev-vdW-DF2": 1.32, "r²SCAN+rVV10 with spin–orbit coupling": 1.39}, "below_the_conduction_band_eV": {"HSE06": 3.6, "screened hybrid": 4.5, "r²SCAN+rVV10": 3.71, "rev-vdW-DF2": 3.04, "r²SCAN+rVV10 with spin–orbit coupling": 3.81}}, {"transition": "(0/-1)", "from_the_vacuum_eV": {"HSE06": -1.54, "screened hybrid": -1.44, "r²SCAN+rVV10": -1.48, "rev-vdW-DF2": -1.95, "r²SCAN+rVV10 with spin–orbit coupling": -1.51}, "above_the_valence_band_eV": {"HSE06": 5.03, "screened hybrid": 6.41, "r²SCAN+rVV10": 4.56, "rev-vdW-DF2": 4.02, "r²SCAN+rVV10 with spin–orbit coupling": 4.53}, "below_the_conduction_band_eV": {"HSE06": 0.64, "screened hybrid": 1.31, "r²SCAN+rVV10": 0.65, "rev-vdW-DF2": 0.34, "r²SCAN+rVV10 with spin–orbit coupling": 0.67}}], "agreement_of_the_methods": "HSE06, r²SCAN+rVV10 and rev-vdW-DF2 agree on the sign of the formation energy from the elements, and span 0.40 eV, or 6% of the largest. HSE06, screened hybrid, r²SCAN+rVV10 and rev-vdW-DF2 agree on its charge at mid-gap. From the vacuum, the 4 functionals' (+1/0) levels span 0.15 eV, or 3% of HSE06's gap. From the vacuum, the 4 functionals' (0/-1) levels span 0.51 eV, or 9% of HSE06's gap.", "states": [{"charge": 1, "method": "HSE06", "net_spin_μB": 0, "structure": "One Pt lies 1.39 Å along the normal from a site of N, with 3 B at 2.01 Å. The sheet bends by 0.7 Å across the cell.", "Bader_charges_e": ["Pt -0.92"], "one_electron_levels_in_the_gap_eV": {"HSE06": ["2.79: empty, 56% on Pt, 33% on B, 11% on N", "3.88 (×2): empty, 43% on Pt, 39% on B, 18% on N", "5.06: empty, 62% on B, 20% on N, 18% on Pt"], "r²SCAN+rVV10 with spin–orbit coupling": ["1.93 (×2): empty", "2.97 (×2): empty", "3.35 (×2): empty", "4.42 (×2): empty", "4.97 (×4): empty", "5.18 (×2): empty"]}, "charge_correction_eV": 0.94, "nearest_atoms": ["Pt 0.00 0.00 2.04", "B -1.40 0.81 0.85", "B 1.40 0.81 0.85", "B 0.00 -1.62 0.86", "N -1.27 2.19 0.57", "N 2.53 0.00 0.57", "N 1.27 2.19 0.57", "N -2.53 0.00 0.57", "N 1.26 -2.19 0.57", "N -1.26 -2.19 0.57", "B 0.00 2.91 0.50", "B 2.52 -1.45 0.50", "B -2.52 -1.45 0.50"]}, {"charge": 0, "method": "HSE06", "net_spin_μB": 1, "structure": "One Pt lies 1.48 Å along the normal from a site of N, with 3 B at 2.00 Å. The sheet bends by 0.6 Å across the cell.", "largest_moments_μB": ["Pt 0.64", "B 0.07", "B 0.07", "B 0.07"], "Bader_charges_e": ["Pt -1.24"], "one_electron_levels_in_the_gap_eV": {"HSE06": ["2.82: up, filled, 57% on Pt, 32% on B, 10% on N", "5.09 (×2): up, empty, 43% on Pt, 38% on B, 19% on N", "5.57: up, empty, 54% on B, 28% on N, 18% on Pt", "4.50: down, empty, 49% on Pt, 41% on B, 10% on N", "5.37 (×2): down, empty, 40% on B, 40% on Pt, 20% on N"], "r²SCAN+rVV10 with spin–orbit coupling": ["2.36: filled", "3.59: empty", "4.22: empty", "4.35: empty", "4.52: empty", "4.78: empty", "4.96: empty", "5.17: empty"]}, "nearest_atoms": ["Pt 0.00 0.00 2.09", "B 0.00 -1.53 0.80", "B 1.33 0.77 0.80", "B -1.33 0.77 0.80", "N 1.26 -2.18 0.50", "N 2.51 0.00 0.51", "N -1.26 -2.18 0.51", "N 1.26 2.18 0.51", "N -2.52 0.00 0.51", "N -1.26 2.18 0.51", "B 2.50 -1.44 0.45", "B -2.50 -1.44 0.45", "B 0.00 2.89 0.45"]}, {"charge": -1, "method": "HSE06", "net_spin_μB": 0, "structure": "One Pt lies 1.64 Å along the normal from a site of N, with 3 B at 2.03 Å. The sheet bends by 0.5 Å across the cell.", "Bader_charges_e": ["Pt -1.30"], "one_electron_levels_in_the_gap_eV": {"HSE06": ["0.04 (×2): filled, 52% on N, 31% on Pt, 17% on B", "0.39: filled, 86% on N, 14% on B", "0.71 (×2): filled, 66% on Pt, 24% on N, 9% on B", "0.97: filled, 58% on Pt, 24% on N, 18% on B", "4.12: filled, 50% on Pt, 40% on B, 10% on N"], "r²SCAN+rVV10 with spin–orbit coupling": ["0.08 (×2): filled", "0.38 (×2): filled", "0.68 (×2): filled", "0.98 (×2): filled", "1.30 (×2): filled", "3.83 (×2): filled"]}, "charge_correction_eV": 0.99, "nearest_atoms": ["Pt 0.00 0.00 2.07", "B 0.00 -1.41 0.60", "B -1.22 0.71 0.60", "B 1.22 0.71 0.61", "N 1.25 -2.15 0.33", "N -1.25 -2.15 0.33", "N -1.24 2.16 0.34", "N 1.24 2.16 0.34", "N 2.49 0.00 0.34", "N -2.49 0.00 0.33", "B 2.49 -1.44 0.28", "B 0.00 2.88 0.29", "B -2.49 -1.44 0.28"]}], "run_times": ["r²SCAN+rVV10 single point in our DFT code (50 atoms): 9 s on 4 vCPUs (AMD EPYC).", "r²SCAN+rVV10 rough relaxations of the search, up to eight in turn, in our DFT code, 13 runs (50 atoms): 46 to 3,251 s each on 4 vCPUs (AMD EPYC, Intel Xeon).", "relaxations with a learned potential, and not DFT (50 atoms): 9 s on one shared H100.", "relaxations with the learned potential PET-MAD, and not DFT (50 atoms): 149 s on 16 vCPUs (AMD EPYC).", "r²SCAN+rVV10 single point in our DFT code, 5 runs (162 atoms): 28 to 65 s each on 16 vCPUs (AMD EPYC, Intel Xeon).", "r²SCAN+rVV10 relaxation in our DFT code, 5 runs (162 atoms): 89 to 1,039 s each on 16 vCPUs (AMD EPYC, AMD EPYC 9755, Intel Xeon).", "HSE06 single point in our DFT code (162 atoms): 16 s on one H200.", "HSE06 relaxation in our DFT code, 4 runs (162 atoms): 10 to 40 s each on one H200.", "HSE06 relaxation in our DFT code (162 atoms): 376 s on 16 vCPUs (AMD EPYC).", "HSE06 search for a lower electronic state in our DFT code, 3 runs (162 atoms): 698 to 1,699 s each on 16 vCPUs (AMD EPYC, Intel Xeon).", "r²SCAN+rVV10 search for a lower electronic state in our DFT code, 3 runs (162 atoms): 107 to 292 s each on 16 vCPUs (AMD EPYC, Intel Xeon).", "screened hybrid single point in our DFT code (162 atoms): 33 s on one H200.", "screened hybrid single point with a search for a lower electronic state in our DFT code, 3 runs (162 atoms): 37 to 85 s each on one H200.", "rev-vdW-DF2 single point in our DFT code (162 atoms): 27 s on 16 vCPUs (AMD EPYC).", "rev-vdW-DF2 relaxation with a search for a lower electronic state in our DFT code, 3 runs (162 atoms): 89 to 256 s each on 16 vCPUs (AMD EPYC, Intel Xeon).", "r²SCAN+rVV10 spin–orbit single point in our DFT code (162 atoms): 14 s on one H200.", "r²SCAN+rVV10 spin–orbit single point with a search for a lower electronic state in our DFT code, 3 runs (162 atoms): 14 to 20 s each on one H200."]}